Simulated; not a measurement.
{"formula": "Ca3Au2Ga", "space_group": "P4/mmm", "property": "orbital make-up of the electronic states", "method": {"name": "r²SCAN, with Löwdin's projections of the states", "program": "our DFT code", "known_error": "In our tests on 61 crystals, our DFT code and VASP agreed within 0.05 eV on a centre and 1 point on a share nine times in ten, but another choice of orbitals often changes a share by 10 to 60% of itself, and typically moves a centre by 0.1 eV, or by 0.3 for an early metal's d and 0.7 for a metal's p."}, "notes": ["Our DFT code projects the states on free atoms' orbitals, made orthogonal by Löwdin's method, and our own script averages over energy, so counts and shares are approximate.", "A shell's centre is the mean energy of the middle 80% of its filled states, over all its element's atoms, and its marks are the means around their 10% and 90% points. Its count includes its share of the bonds, so a formally empty shell has one too.", "Energies are from the Fermi level, and states are counted down to −12 eV, or −17 for Ga 4s and Ga 4p. A shell may have gaps between its marks, so its centre is a mean and needn't be a level. Weight in a distant band can pull a mark far out, and the centre too.", "Densities of states are of both spins, and are converged to about 5%, except beside narrow peaks and in dips. Those at the Fermi level are averaged over about 0.1 eV, so beside a steep edge they take in its tail.", "The rest of the states lies in shells that aren't named, such as most elements' outer s, or in no orbital, as between the atoms. Most metals' empty p shells aren't projected on, so their neighbours' counts and shares take in part of that weight.", "The empty d shell of Ca is projected on for the shares, and not for the counts.", "The d shell of Ca is wide enough to take in part of the neighbours' states, so its weight at the Fermi level can be too high.", "These states are calculated without spin–orbit coupling, which would split Au 5d."], "structure": {"cell": {"a": 3.567, "c": 11.219}, "sites": [["Ca", "1a", 0, 0, 0], ["Ca", "2g", 0, 0, 0.3277], ["Au", "2h", 0.5, 0.5, 0.1661], ["Ga", "1d", 0.5, 0.5, 0.5]], "relaxed_in": "r²SCAN", "starting_structure": "a calculated one from the Alexandria database"}, "values": {"filled_shells": {"Au 5d": {"electrons_per_atom": 9.8, "centre_eV": -4.64, "lower_mark_eV": -5.1, "upper_mark_eV": -4.0}, "Ga 4s": {"electrons_per_atom": 1.6, "centre_eV": -5.69, "lower_mark_eV": -7.1, "upper_mark_eV": -2.9}, "Ga 4p": {"electrons_per_atom": 2.8, "centre_eV": -1.3, "lower_mark_eV": -4.2, "upper_mark_eV": -0.3}}, "states_at_the_fermi_level_per_eV_per_atom": 0.59, "mean_states_per_eV_per_atom_in_ranges_from_the_fermi_level": {"−1.5 to 0 eV": 0.45, "−0.3 to 0 eV": 0.6, "0 to 0.3 eV": 0.52, "0 to 1.5 eV": 0.46}, "shares_at_the_fermi_level_percent": {"Ca 3d": 44, "Ga 4p": 24, "Au 5d": 3, "Ga 4s": 1, "the rest": 28}, "states_at_the_fermi_level_per_eV_per_atom_of_its_element": {"Ca 3d": 0.51, "Au 5d": 0.051, "Ga 4s": 0.047, "Ga 4p": 0.84}}, "ground_state": {"method": "r²SCAN", "program": "our DFT code", "energy_above_hull_meV_per_atom": 51, "magnetic_order": "none"}, "notes_on_the_results": {"notes": ["Within 1.5 eV of the Fermi level the density of states, per eV and atom and averaged over about 0.1 eV, is highest (0.64) at −0.10 eV. Within 1.5 eV of the Fermi level it is lowest (0.26) at the lower end of that range."]}, "run_times": {"this_property": ["Our DFT code, r²SCAN single point with density of states, 2 runs (6 atoms, 400 k-points, 1,944-point k-mesh for the density of states): 33 s each on 4 vCPUs (AMD EPYC).", "Of these, the runs added for the analysis of the shells (methods run: r²SCAN) used 2.2 vCPU-minutes.", "Of these, the runs added for the analysis of the Fermi level (methods run: r²SCAN) used 2.2 vCPU-minutes.", "A calculation may also rest on runs that weren't added for it."]}}